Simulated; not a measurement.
{"formula": "Mg7PtGe2", "space_group": "P3m1", "property": "Bader charges", "method": {"name": "r²SCAN, with Bader's analysis of the density", "program": "our DFT code", "known_error": "In our tests on over 100 crystals, our DFT code's and VASP's mean charges of an element differed by 0.01 e in the median, and by about 0.3 e at most, in perchlorates, where our DFT code's match a calculation with all the electrons."}, "notes": ["Sites are numbered by element in the order of the structure's list, and are given only where an element's atoms differ by 0.05 e or more.", "A Bader charge is not an oxidation state: in a salt it's usually smaller, and in an alloy it also counts how the atoms share the space.", "Our own script averages the atoms' charges, and gives any maximum of the density on a bond between two like atoms of a non-metal or metalloid to those atoms.", "Electrons between the atoms, as in an electride, count as an atom's unless the density has a maximum there.", "The values leave out spin–orbit coupling."], "structure": {"cell": {"a": 4.508, "c": 11.51}, "sites": [["Mg", "1a", 0, 0, 0], ["Mg", "1a", 0, 0, 0.2449], ["Mg", "1a", 0, 0, 0.5336], ["Mg", "1b", "1/3", "2/3", 0.36], ["Mg", "1b", "1/3", "2/3", 0.8661], ["Mg", "1c", "2/3", "1/3", 0.1289], ["Mg", "1c", "2/3", "1/3", 0.6942], ["Pt", "1b", "1/3", "2/3", 0.1156], ["Ge", "1a", 0, 0, 0.768], ["Ge", "1c", "2/3", "1/3", 0.4461]], "relaxed_in": "r²SCAN", "starting_structure": "a calculated one from the Alexandria database"}, "values": {"mean_charges_e": {"Mg": 1.51, "Pt": -4.54, "Ge": -3.02}, "charges_of_unlike_sites_e": {"Mg1": 1.51, "Mg2": 1.46, "Mg3": 1.54, "Mg4": 1.5, "Mg5": 1.52, "Mg6": 1.52, "Mg7": 1.53, "Ge1": -3.07, "Ge2": -2.96}, "mean_basin_volumes_Å3": {"Mg": 7.3, "Pt": 53.6, "Ge": 49.0}}, "ground_state": {"method": "r²SCAN", "program": "our DFT code", "energy_above_hull_meV_per_atom": 68, "magnetic_order": "none"}, "run_times": {"this_property": ["Our DFT code, r²SCAN single point with Bader charges (10 atoms, 605 k-points): 36 s on 4 vCPUs (AMD EPYC)."]}}